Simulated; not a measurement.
{"material": "amorphous Al₀.₉Nd₀.₁O₁.₀₉N₀.₂₇ on SiGe", "family": "amorphous insulators on silicon, germanium and other cubic channels", "design": {"channel": "SiGe", "host": "Al", "guest": "Nd", "share": 0.1, "nitrogen": 0.2}, "what": "one cell of amorphous Al₀.₉Nd₀.₁O₁.₀₉N₀.₂₇", "formula": "Al47Nd5N14O57", "method": "Quenched from the melt with the learned potential PET-MAD, which also gave the vibrations, and relaxed with its cell in r²SCAN (our DFT code). The gap with vibrations is from one snapshot, so its difference from the gap at rest is noisy. A gap is at Γ. It passes over one filled level for every 20 anions, and up to as many empty ones that are spread over fewer than ten atoms. Our DFT code is version 0.2.0, and VASP is version 6.6.1, in our patched build r10. PET-MAD gives forces in two ways, as the gradient of its energy and by a quicker direct prediction, which needn't agree with it. This cell was quenched with the gradient, and the glasses in the method's own check against measurements with the direct forces. The optical permittivity is from r²SCAN in VASP.", "check_against_measurements": {"summary": "This method failed its check, against internal photoemission from one group on 12 channels and photoemission from seven groups on silicon. Between channels, a change in the insulator's conduction edge over the channel's valence edge was 0.68 eV off (root mean square), where 0.5 was allowed and predicting no change gives 0.70. A change of insulator was 0.69 eV off for electrons, against 0.64, and 0.87 for holes, against 0.92. Without silica, both were about twice as far off as predicting no change. Against internal photoemission, the conduction edges of insulators other than silica lay 0.5 eV too low on silicon, on average, and 0.5 eV too high on germanium. Barriers for holes were 0.7 eV too high on average, and Al₂O₃'s and HfO₂'s on silicon 0.9 to 2.3 eV too high. Nine of the alloy channels weren't compared, SiGe among them. The channel's gap, which the barrier for electrons subtracts, is unchecked, as are the density, the permittivity and the bonds.", "properties": {}}, "known_limit": "Where our DFT code holds a lanthanide's 4f shell in the core, it uses pslibrary's PAW files with an added f projector. That projector was set by agreement with VASP, so a repeat in VASP isn't wholly independent.", "caveats": ["The learned potential treated Nd as La. DFT has Nd with its 4f shell in the core, so the edges leave out any 4f levels.", "By our own rule, a cell is partly crystallised if its cations' strongest Bragg peak is over half a perfect crystal's. Glassy ones have 0.15 to 0.4 of it, and some lie between.", "The hybrid's gaps of these glasses can miss those of real films by about 2 eV either way. Silica's is 9.9 eV against a measured 8.9 (Afanas'ev and Stesmans, 2000)."], "quench_ps": 13.8, "partly_crystallised": false, "density_g_cm3": 3.564, "optical_permittivity_zz": 3.199, "gap_ev": {"r2scan": 3.633, "hse06": 4.465, "dielectric_dependent_pbe0": 5.738, "dielectric_dependent_pbe0_with_vibrations": 5.563}, "cations": {"Al": {"anions_around": 4.319, "median_bond_angstrom": 1.823}, "Nd": {"anions_around": 6.2, "median_bond_angstrom": 2.431}}, "largest_force_left_ev_angstrom": 0.033, "structure_from_learned_potential": {"lattice_angstrom": [[11.319, 0.0, 0.0], [0.0, 11.319, 0.0], [0.0, 0.0, 11.319]], "sites_fractional": [["Al", 0.5419, 0.2536, 0.0457], ["Al", 0.9153, 0.0214, 0.2043], ["O", 0.835, 0.7096, 0.0072], ["Al", 0.6062, 0.912, 0.6248], ["N", 0.066, 0.4076, 0.1851], ["O", 0.5625, 0.488, 0.6458], ["O", 0.5643, 0.492, 0.2067], ["Al", 0.7761, 0.6612, 0.1512], ["Al", 0.3702, 0.0735, 0.9921], ["O", 0.9268, 0.6087, 0.7067], ["Al", 0.8727, 0.5597, 0.9725], ["O", 0.9325, 0.3405, 0.4153], ["Al", 0.8131, 0.1949, 0.6652], ["N", 0.7336, 0.1884, 0.8215], ["N", 0.7853, 0.0821, 0.1183], ["N", 0.5008, 0.3506, 0.4358], ["Al", 0.692, 0.1573, 0.2319], ["Al", 0.4278, 0.7085, 0.5231], ["N", 0.3301, 0.0793, 0.1537], ["Al", 0.7259, 0.649, 0.4257], ["O", 0.942, 0.8817, 0.1354], ["O", 0.0641, 0.576, 0.3909], ["O", 0.3938, 0.7873, 0.2303], ["O", 0.2259, 0.7274, 0.0251], ["Al", 0.3536, 0.0571, 0.4825], ["Al", 0.5198, 0.4902, 0.0324], ["O", 0.0991, 0.4187, 0.6777], ["O", 0.3938, 0.6353, 0.6691], ["Al", 0.1663, 0.5901, 0.9525], ["O", 0.3296, 0.3517, 0.2501], ["O", 0.315, 0.1757, 0.3881], ["Al", 0.5786, 0.1382, 0.8043], ["Al", 0.7821, 0.3478, 0.4242], ["Nd", 0.713, 0.6135, 0.7269], ["O", 0.4424, 0.6178, 0.0943], ["Al", 0.3759, 0.2018, 0.2437], ["O", 0.2556, 0.582, 0.2507], ["O", 0.8169, 0.517, 0.1141], ["Al", 0.2857, 0.7185, 0.747], ["Al", 0.8013, 0.3356, 0.8682], ["O", 0.1568, 0.3431, 0.4084], ["O", 0.8983, 0.3207, 0.744], ["O", 0.5348, 0.9965, 0.7454], ["Al", 0.0394, 0.426, 0.3434], ["O", 0.7754, 0.0282, 0.6261], ["Al", 0.4319, 0.947, 0.1912], ["O", 0.4657, 0.8456, 0.5936], ["Al", 0.2487, 0.4296, 0.6394], ["O", 0.215, 0.9674, 0.455], ["O", 0.932, 0.848, 0.7365], ["N", 0.9177, 0.9829, 0.3678], ["O", 0.8039, 0.7126, 0.5419], ["Nd", 0.9968, 0.8709, 0.9402], ["Al", 0.8454, 0.1299, 0.9648], ["O", 0.7804, 0.4914, 0.8686], ["Al", 0.2913, 0.8573, 0.3444], ["O", 0.4297, 0.3545, 0.0077], ["O", 0.1521, 0.1895, 0.7474], ["O", 0.3234, 0.1827, 0.879], ["Al", 0.0274, 0.3651, 0.0351], ["Al", 0.57, 0.3547, 0.2821], ["Al", 0.4558, 0.5121, 0.7565], ["O", 0.7169, 0.2628, 0.5527], ["Al", 0.5623, 0.4899, 0.4897], ["O", 0.414, 0.9579, 0.3625], ["Al", 0.0346, 0.2731, 0.6871], ["Al", 0.2927, 0.3483, 0.9313], ["O", 0.0583, 0.0929, 0.1964], ["O", 0.7211, 0.4922, 0.4605], ["Nd", 0.0656, 0.1534, 0.4108], ["O", 0.2518, 0.4815, 0.0246], ["N", 0.5461, 0.644, 0.4194], ["O", 0.9927, 0.0848, 0.9198], ["O", 0.6379, 0.7263, 0.1577], ["N", 0.1719, 0.6287, 0.798], ["O", 0.6595, 0.9039, 0.4749], ["N", 0.2781, 0.738, 0.4536], ["O", 0.2403, 0.8504, 0.679], ["O", 0.1496, 0.2814, 0.9698], ["O", 0.3285, 0.4182, 0.782], ["Nd", 0.6676, 0.906, 0.0437], ["Al", 0.5276, 0.6458, 0.2356], ["O", 0.1858, 0.8782, 0.2301], ["Al", 0.1797, 0.013, 0.1439], ["Al", 0.7905, 0.9996, 0.4616], ["Al", 0.2166, 0.5941, 0.4067], ["O", 0.6477, 0.3661, 0.0273], ["O", 0.5114, 0.0946, 0.4994], ["Al", 0.9343, 0.7389, 0.6236], ["Al", 0.0425, 0.5339, 0.7723], ["O", 0.3744, 0.8186, 0.8338], ["O", 0.3303, 0.0563, 0.6426], ["O", 0.0401, 0.7915, 0.5276], ["O", 0.5325, 0.5464, 0.8829], ["O", 0.4329, 0.9176, 0.0316], ["O", 0.8132, 0.6792, 0.3], ["O", 0.7007, 0.095, 0.3737], ["O", 0.5816, 0.9694, 0.223], ["O", 0.8032, 0.9674, 0.8998], ["Al", 0.3035, 0.855, 0.9644], ["Al", 0.5553, 0.239, 0.5498], ["O", 0.295, 0.4958, 0.5017], ["N", 0.8791, 0.2963, 0.008], ["Al", 0.3876, 0.9249, 0.7087], ["N", 0.0215, 0.512, 0.9393], ["Al", 0.5731, 1.0, 0.3823], ["O", 0.5261, 0.1243, 0.9578], ["Al", 0.2218, 0.4399, 0.1789], ["Al", 0.3143, 0.6796, 0.1461], ["Al", 0.7797, 0.366, 0.1224], ["Al", 0.3156, 0.3367, 0.4294], ["N", 0.2073, 0.9884, 0.9709], ["N", 0.5335, 0.2155, 0.2023], ["O", 0.959, 0.1732, 0.5934], ["O", 0.496, 0.2279, 0.702], ["O", 0.688, 0.8245, 0.7258], ["Al", 0.14, 0.1364, 0.8974], ["N", 0.7328, 0.3158, 0.2709], ["Al", 0.8024, 0.9281, 0.7496], ["O", 0.2979, 0.2907, 0.5894], ["Al", 0.3241, 0.1965, 0.7124], ["Al", 0.1811, 0.8421, 0.5417], ["Nd", 0.9914, 0.7849, 0.3216]]}, "structure_after_r2scan": {"lattice_angstrom": [[11.486, -0.146, 0.136], [-0.146, 11.354, 0.119], [0.136, 0.119, 11.07]], "sites_fractional": [["Al", 0.5402, 0.2564, 0.0441], ["Al", 0.9079, 0.014, 0.2037], ["O", 0.8491, 0.7079, 0.9865], ["Al", 0.6044, 0.9071, 0.631], ["N", 0.0698, 0.4017, 0.1912], ["O", 0.5695, 0.4992, 0.6463], ["O", 0.571, 0.488, 0.2015], ["Al", 0.7913, 0.6746, 0.1399], ["Al", 0.3666, 0.0768, 0.9903], ["O", 0.929, 0.6064, 0.7111], ["Al", 0.8802, 0.5568, 0.9648], ["O", 0.9284, 0.3382, 0.4198], ["Al", 0.8165, 0.1929, 0.6617], ["N", 0.7361, 0.1861, 0.8215], ["N", 0.7813, 0.0762, 0.1179], ["N", 0.5028, 0.3524, 0.437], ["Al", 0.6909, 0.1569, 0.2297], ["Al", 0.4286, 0.7122, 0.5169], ["N", 0.3232, 0.0813, 0.1551], ["Al", 0.73, 0.6502, 0.4238], ["O", 0.9274, 0.8722, 0.1365], ["O", 0.066, 0.5736, 0.3957], ["O", 0.3743, 0.802, 0.2203], ["O", 0.2285, 0.7228, 0.0274], ["Al", 0.3513, 0.057, 0.4837], ["Al", 0.5248, 0.4909, 0.0333], ["O", 0.1046, 0.4174, 0.6786], ["O", 0.3958, 0.6358, 0.6665], ["Al", 0.1675, 0.5878, 0.9528], ["O", 0.3277, 0.3517, 0.2535], ["O", 0.3107, 0.1772, 0.3932], ["Al", 0.5815, 0.1389, 0.8027], ["Al", 0.7813, 0.3491, 0.4219], ["Nd", 0.7142, 0.6143, 0.736], ["O", 0.4515, 0.6214, 0.1], ["Al", 0.3733, 0.2032, 0.2452], ["O", 0.258, 0.5791, 0.253], ["O", 0.8185, 0.5237, 0.1118], ["Al", 0.2893, 0.7178, 0.7458], ["Al", 0.807, 0.3323, 0.8636], ["O", 0.152, 0.3355, 0.4217], ["O", 0.9033, 0.3164, 0.7365], ["O", 0.5355, 0.9957, 0.748], ["Al", 0.0413, 0.4221, 0.3527], ["O", 0.7719, 0.0251, 0.627], ["Al", 0.4267, 0.9535, 0.1896], ["O", 0.4642, 0.8464, 0.5949], ["Al", 0.2537, 0.4336, 0.644], ["O", 0.2104, 0.9702, 0.4591], ["O", 0.9269, 0.8467, 0.736], ["N", 0.9144, 0.9789, 0.3702], ["O", 0.8028, 0.7095, 0.5458], ["Nd", 0.9901, 0.8775, 0.9368], ["Al", 0.8446, 0.1287, 0.9644], ["O", 0.7859, 0.4855, 0.8658], ["Al", 0.2818, 0.8615, 0.3422], ["O", 0.4306, 0.3574, 0.0097], ["O", 0.1528, 0.1886, 0.7441], ["O", 0.3207, 0.1864, 0.8803], ["Al", 0.0278, 0.3613, 0.0399], ["Al", 0.5736, 0.3516, 0.2824], ["Al", 0.4597, 0.5189, 0.7571], ["O", 0.7164, 0.2605, 0.552], ["Al", 0.5644, 0.4919, 0.4877], ["O", 0.4082, 0.9587, 0.3646], ["Al", 0.0391, 0.2709, 0.6792], ["Al", 0.2943, 0.351, 0.935], ["O", 0.0504, 0.0892, 0.1912], ["O", 0.7203, 0.4931, 0.4518], ["Nd", 0.0645, 0.1447, 0.4067], ["O", 0.2553, 0.483, 0.0255], ["N", 0.5497, 0.6463, 0.4122], ["O", 0.9913, 0.0861, 0.9211], ["O", 0.65, 0.7289, 0.1466], ["N", 0.1743, 0.6256, 0.7941], ["O", 0.6544, 0.9012, 0.4767], ["N", 0.2772, 0.7404, 0.4564], ["O", 0.2409, 0.8515, 0.6839], ["O", 0.1503, 0.2812, 0.9721], ["O", 0.3339, 0.4242, 0.7863], ["Nd", 0.6571, 0.9134, 0.0418], ["Al", 0.5451, 0.6389, 0.2321], ["O", 0.1664, 0.8817, 0.2392], ["Al", 0.173, 0.0127, 0.144], ["Al", 0.7853, 0.9969, 0.461], ["Al", 0.2155, 0.5968, 0.4093], ["O", 0.6479, 0.3668, 0.0243], ["O", 0.5081, 0.0969, 0.4951], ["Al", 0.9329, 0.7363, 0.6259], ["Al", 0.0458, 0.5315, 0.7698], ["O", 0.3745, 0.8158, 0.8364], ["O", 0.3324, 0.0572, 0.647], ["O", 0.0419, 0.7879, 0.529], ["O", 0.5403, 0.5529, 0.8822], ["O", 0.4294, 0.9273, 0.0255], ["O", 0.8176, 0.6838, 0.2955], ["O", 0.6992, 0.0905, 0.3721], ["O", 0.5747, 0.9688, 0.2216], ["O", 0.8037, 0.9661, 0.9011], ["Al", 0.2994, 0.8566, 0.9665], ["Al", 0.5561, 0.2378, 0.5478], ["O", 0.2954, 0.4966, 0.4982], ["N", 0.8786, 0.296, 0.0092], ["Al", 0.3878, 0.926, 0.7113], ["N", 0.0261, 0.5062, 0.9407], ["Al", 0.5685, 0.9979, 0.3836], ["O", 0.5223, 0.1294, 0.9567], ["Al", 0.2225, 0.4388, 0.1826], ["Al", 0.3208, 0.6767, 0.1461], ["Al", 0.7777, 0.3721, 0.118], ["Al", 0.3115, 0.3375, 0.4318], ["N", 0.2029, 0.9873, 0.9705], ["N", 0.5313, 0.2136, 0.2044], ["O", 0.9624, 0.1653, 0.5913], ["O", 0.4988, 0.2276, 0.7028], ["O", 0.684, 0.8204, 0.7337], ["Al", 0.1383, 0.1386, 0.8983], ["N", 0.7321, 0.3137, 0.2684], ["Al", 0.8, 0.924, 0.7504], ["O", 0.3058, 0.2977, 0.5948], ["Al", 0.3259, 0.197, 0.7137], ["Al", 0.1798, 0.8413, 0.5471], ["Nd", 0.9902, 0.7867, 0.3265]]}, "run_times": ["r²SCAN and HSE06 on the channel's crystal in our DFT code (8 atoms): 40 s on 16 vCPUs (AMD EPYC).", "melt and quench of the insulator on the channel with PET-MAD, 10 runs (247 atoms): 1,049 to 2,420 s each on 16 vCPUs (AMD EPYC).", "r²SCAN relaxation of the stack in our DFT code, 10 runs (247 atoms): 175 to 553 s each on 16 vCPUs (AMD EPYC, Intel Xeon).", "melt, quench and vibrations of the glass with PET-MAD, on its energy's gradient, 6 runs (123 atoms): 3,493 to 4,657 s each on 4 vCPUs (AMD EPYC).", "r²SCAN relaxation of the glass in our DFT code, 6 runs (123 atoms): 98 to 244 s each on 16 vCPUs (AMD EPYC).", "levels of the glass in our DFT code, once with HSE06 and twice with dielectric-dependent PBE0, 6 runs (123 atoms): 162 to 364 s each on 16 vCPUs (AMD EPYC, Intel Xeon)."]}